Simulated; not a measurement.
{"formula": "CuInTeS", "space_group": "I2_12_12_1", "property": "Bader charges", "method": {"name": "r²SCAN+rVV10, with Bader's analysis of the density", "program": "our DFT code", "known_error": "In our tests on over 100 crystals, our DFT code's and VASP's mean charges of an element differed by 0.01 e in the median, and by about 0.3 e at most, in perchlorates, where our DFT code's match a calculation with all the electrons."}, "notes": ["A Bader charge is not an oxidation state: in a salt it's usually smaller, and in an alloy it also counts how the atoms share the space.", "Our own script averages the atoms' charges, and gives any maximum of the density on a bond between two like atoms of a non-metal or metalloid to those atoms.", "The values leave out spin–orbit coupling.", "The remaining notes are on the crystal's structure and ground state.", "The ground state's two gaps alone don't show whether spin–orbit coupling has inverted the bands.", "r²SCAN+rVV10 puts Cu's and Ag's filled d levels too high, so such a compound's gap is typically 0.6 to 1.1 eV too narrow, and can close."], "structure": {"cell": {"a": 5.834, "b": 5.889, "c": 11.711}, "sites": [["Cu", "4c", 0, 0.25, 0.1512], ["In", "4c", 0, 0.25, 0.6344], ["Te", "4b", 0.25, 0.4557, 0], ["S", "4a", 0.2295, 0, 0.25]], "relaxed_in": "r²SCAN+rVV10", "starting_structure": "a calculated one, made by putting other elements into a structure from the Materials Project or the Crystallography Open Database and relaxing it with the learned potential PET-OMat"}, "values": {"mean_charges_e": {"Cu": 0.39, "In": 1.03, "Te": -0.51, "S": -0.91}, "mean_basin_volumes_Å3": {"Cu": 15.5, "In": 21.5, "Te": 36.7, "S": 26.8}}, "ground_state": {"method": "r²SCAN+rVV10", "program": "our DFT code", "energy_above_hull_meV_per_atom": 47, "magnetic_order": "none"}, "run_times": {"this_property": ["Our DFT code, r²SCAN+rVV10 single point with Bader charges (8 atoms, 200 k-points): 34 s on 4 vCPUs (AMD EPYC)."]}}